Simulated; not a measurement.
{"formula": "SrLaSbTe", "space_group": "R3m", "property": "point defect", "of": {"defect": "La vacancy"}, "method": {"name": "HSE06 supercell at one k-point, with the atoms held where r²SCAN+rVV10 left them after a search in PBEsol, and corrected for its size", "program": "VASP 6.6.1, with our DFT code for the band gap and the permittivities, and pydefect 0.10.1 for the correction"}, "notes": ["Charges from +3 to −3 were calculated, in a supercell of 48 atoms whose images lie 12.4 Å apart. There, at one mean-value k-point, away from Γ, VASP relaxed 31 defect structures with PBEsol, and then, with r²SCAN+rVV10, the best at each charge that the defect held. A relaxation stops, often at its first step in the second functional, once it is predicted to gain under 4 meV more in the first or 8 meV in the second, and that gain is counted. One that runs out of steps may have up to 50 meV left. The size correction (after Kumagai and Oba) uses a static permittivity of 14.7 to 19.0 by axis.", "The remaining notes are on the crystal's structure and ground state.", "Without spin–orbit coupling, a narrow gap in r²SCAN+rVV10 of a compound of Sb, Te, Hg or Tl can be too wide as well as too narrow.", "With spin–orbit coupling a gap in r²SCAN+rVV10 is usually too narrow, so it needn't be nearer the real one than the gap without."], "caution": "Some of these results are doubtful; see the notes after them.", "values": {"host_band_gap_eV": 0.91, "stable_charges": [3, 2, 1, -3], "further_charges_may_be_stable": true, "transition_levels": [{"charges": "+3/+2", "above_valence_band_eV": 0.14, "below_conduction_band_eV": 0.77}, {"charges": "+2/+1", "above_valence_band_eV": 0.23, "below_conduction_band_eV": 0.68}, {"charges": "+1/-3", "above_valence_band_eV": 0.68, "below_conduction_band_eV": 0.23}]}, "structure": {"cell": {"a": 4.674, "c": 22.954}, "sites": [["Sr", "3a", 0, 0, 0], ["La", "3a", 0, 0, 0.4928], ["Sb", "3a", 0, 0, 0.7514], ["Te", "3a", 0, 0, 0.2448]], "relaxed_in": "r²SCAN+rVV10", "starting_structure": "a calculated one from the Alexandria database"}, "ground_state": {"method": "r²SCAN+rVV10", "program": "our DFT code", "energy_above_hull_meV_per_atom": 66, "magnetic_order": "none"}, "notes_on_the_results": {"notes": ["VASP then ran HSE06 on seven of the defect's structures and on the perfect cell, with the atoms held. Those are the states that were stable in r²SCAN or might become so, and the hybrid hasn't tested any other charge. The valence-band top is the perfect cell's highest level, moved by r²SCAN's step from its k-point to the true top, and the gap of 0.9 eV is HSE06's by our DFT code. These values leave out spin–orbit coupling, which narrows the ground state's gap by 0.20 eV.", "As the Fermi level rises through the gap, the defect's charge goes from +3 to +2, then +1, then −3. (+3/+2) lies 0.14 eV above the valence-band top and 0.77 eV below the conduction-band bottom. (+2/+1) lies 0.23 eV above the valence-band top and 0.68 eV below the conduction-band bottom. (+1/−3) lies 0.68 eV above the valence-band top and 0.23 eV below the conduction-band bottom. It takes more than one electron at once (negative U), and there the charge 0 lies 0.21 eV higher by a hydrogen-like estimate, −1 lies 0.19 eV higher and −2 lies 0.02 eV higher.", "Counting from the valence-band top, the study from r²SCAN+rVV10's energies, in the same gap, has (+2/+1) at 0.17 eV; (+1/−3) at 0.60 eV.", "At a charge of −3, its 3 nearest Sb (at first 3.20 Å away) move about 0.05 Å outwards, and its 3 nearest Te (at first 3.34 Å away) move about 0.1 Å outwards. At a charge of +1, one Sb atom nearby moves 2.5 Å, into the empty site, and then has 2 Sb at 2.90 Å. At a charge of +2, with one unpaired electron and 65% of the atoms' spin on one Sb, one Sb atom nearby moves 2.6 Å, into the empty site, and then has 2 Sb at 2.83 Å. At a charge of +3, one Sb atom nearby moves 3.6 Å, into the empty site, and then has 2 Sb at 2.85 Å and 1 Te at 2.96 Å.", "At a charge of −1 or above, the vacancy's holes can bond the anions around it in many ways. So further starting structures brought those anions together, or moved one towards the empty site. The most promising new structures, if any, were also relaxed in r²SCAN+rVV10, and count where it finds them clearly lower. A still lower one isn't ruled out. Much of the conduction-band bottom lies on La, whose 4f levels r²SCAN+rVV10 misplaces, so the defect's levels are less sure than usual. That near the valence-band top, and at so high a charge, (+3/+2) and (+2/+1) may not lie in the gap at all, given the error of the correction for the cell's size. That near the conduction-band bottom, and at so high a charge, (+1/−3) may not lie in the gap at all, given the error of the correction for the cell's size.", "At a charge of +3 it has in effect become Sb on La's site beside a vacancy of Sb. No barrier to that change was calculated, so a plain vacancy may persist, with other levels. Only the nearest neighbours are listed, so longer bonds may be left out.", "The charge +2 is stable by only 0.04 eV, which is within this method's error, so it may not be stable at all."], "on_the_method": {"known_error": "This sort of defect wasn't checked systematically, but donors' levels deeper than 0.1 eV were 0.3 eV from measured ones on average, and anion vacancies' 0.5 eV."}}, "run_times": {"this_property": ["Our DFT code, r²SCAN single point, 2 runs (4 atoms): 5 s (64 k-points) and 9 s (256 k-points) on 4 vCPUs (AMD EPYC).", "Our DFT code, r²SCAN single point with band energies, 3 runs (4 atoms): from 6 s (108 k-points, bands at 4 k-points) to 13 s (196 k-points, bands at 98 k-points) on 4 vCPUs (AMD EPYC), summing to 27 s.", "Our DFT code, HSE06 single point (4 atoms, 108 k-points): 15 s on 16 vCPUs (AMD EPYC).", "Our DFT code, r²SCAN DFPT Γ-point phonons, permittivity and Born charges with their ground state (4 atoms, 196 k-points, further k-points of its own for the field's response): 38 s on 16 vCPUs (AMD EPYC).", "pydefect, finite-size charge corrections, 43 runs: 2 to 4 s each on 4 vCPUs, summing to 1.7 min.", "Its runs, timed or not, include those on the perfect crystal, and the semilocal search for the defect's structures."]}}